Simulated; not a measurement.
{"formula": "Tl2RuF6", "space_group": "C2/m", "property": "a calculation that gave no result", "of": {"calculation": "magnetocrystalline anisotropy", "settings": {"functional": "r2SCAN", "self-consistent": false}}, "method": {"name": "magnetocrystalline anisotropy, for the crystal as relaxed in r²SCAN", "program": "dft"}, "notes": ["The remaining notes are on the crystal's structure and ground state.", "The magnetic orders were compared without spin–orbit coupling, which is strong on Ru, and can change which is lowest.", "r²SCAN can choose the wrong magnetic order, or give one to a crystal that really has none."], "caution": "The crystal's structure or ground state is in some doubt; see the notes after the results.", "structure": {"cell": {"a": 10.15, "b": 6.055, "c": 4.767, "beta": 90.2}, "sites": [["Tl", "4i", 0.3384, 0, 0.2959], ["Ru", "2a", 0, 0, 0], ["F", "4i", 0.1481, 0, 0.7616], ["F", "8j", 0.0858, 0.2354, 0.2132]], "relaxed_in": "r²SCAN", "starting_structure": "a calculated one, made by putting other elements into a structure from the Materials Project or the Crystallography Open Database and relaxing it with the learned potential PET-OMat"}, "ground_state": {"method": "r²SCAN", "program": "dft", "energy_above_hull_meV_per_atom": 0, "magnetic_order": "antiferromagnetic", "kind_of_order_is_decided_in_this_method": false}, "notes_on_the_results": {"notes": ["The anisotropy is not settled, since second variation couldn't be solved, and self-consistent runs alone aren't made for an order of so low a symmetry. The finest k-mesh has 60 points, with a smearing of 0.05 eV.", "The remaining notes are on the crystal's structure and ground state.", "The crystal's relaxation began in space group P-3m1 with 9 atoms in the primitive cell, and didn't keep that symmetry.", "The magnetic order is undecided, since the lowest states are too close to rank with confidence.", "Without a U, the gap in r²SCAN of a compound with moments on an open d shell can be several times too narrow."]}, "run_times": {"this_calculation": ["r²SCAN single point with force-theorem magnetic anisotropy, stopped by an error (18 atoms, 60 k-points, spin-polarised): 71 s on 16 vCPUs (Intel Xeon).", "r²SCAN single point (18 atoms, 60 k-points, spin-polarised): 36 s on 16 vCPUs (Intel Xeon).", "pymatgen, Ewald sums of magnetic dipoles: 1 s on 4 vCPUs (AMD EPYC).", "Together these used 29 vCPU-minutes."]}}